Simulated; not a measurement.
{"defect": "interstitial O", "place": "1.5 Å into the Si from interface 1, Si(001) under SiO₂", "stack": "SiO₂ on Si(001) (model 2)", "series": ["interstitial O in a stack of SiO₂ on Si(001) (model 2), by its depth at interface 1, Si(001) under SiO₂", "an interstitial at one place by the interface (at atom O238) in a stack of SiO₂ on Si(001) (model 2), by its element"], "model": "The clean cell has 257 atoms and is 12.2 × 12.2 Å in the plane. It repeats 18 Å of Si and 12 Å of amorphous SiO₂, with no vacuum. In the plane the Si has r²SCAN's lattice constant (a = 5.444 Å). The film is one small, fully bonded network of about 2.2 g/cm³, which stands in for the glass. The channel's atoms with one, two and three bonds to O number 5, 4 and 3 at interface 1, and 3, 4 and 5 at interface 2. The cell is one of 48 networks that were annealed by switching bonds under a model of springs, with six H atoms on chosen sorts of site. The learned potential PET-MAD relaxed the lowest, and r²SCAN chose among eight for a low energy, a clean gap, a small field in the channel and a usual density. The cell was aged until 47 anneals and pushes with PET-MAD proposed nothing that r²SCAN put 0.01 eV lower. r²SCAN then relaxed its atoms and its period. A real interface has many local structures, and this is only one.", "method": "Plane-wave PAW DFT in our DFT code, with waves that fade out about a cutoff of 510 eV and end at 561, the one k-point (¼, ¼, ¼) and 0.01 eV of Gaussian smearing. The meta-GGA r²SCAN and the screened hybrid HSE06 each relaxed all the atoms, at a fixed lattice. The learned potential PET-MAD, which knows no charge, relaxed 78 starts near this site and proposed 18 forms. Rough neutral single points, and then the relaxed states' orbitals, suggested which charges could be stable with the Fermi level between about -1.6 and 2.7 eV on HSE06's scale below. No charge past ±4 was tried, nor past ±2 in a cell that differs from the clean one only by an O atom or an added H. r²SCAN relaxed the likeliest forms, and some that were built by rule, with the charge +1 or 0. In each charge that it held, it also relaxed any new form among the lowest two that another learned potential found from those forms and 32 or more distortions. That search had two rounds, whose starts and forms are counted together, repeats included. The second had more and other distortions, and handed up to twice as many forms to r²SCAN. HSE06 relaxed the lowest of them and further starts, with the charge +1 or 0. Each charge's lowest state was then solved again, in every functional, with a free spin and a search for lower electronic states. A charge counts only if it stays at the defect. Its periodic images are removed by this study's own solution of Komsa and Pasquarello's model, with a Gaussian charge and a fitted dipole between layers of calculated permittivity, lined up at the far atoms. As a check, HSE06 relaxed each state again in a cell of twice the area, without that search. A layer's band edges are calculated apart, in the same functional on a k-mesh, and lined up by the potential at its inner atoms. They are the bulk material's, and lack a thin layer's confinement, though a monolayer's are those of the lone sheet. A crystal's have r²SCAN's shift from spin–orbit coupling, which nothing else has, and a glass's lie in the tails of its bands. No energy has vibrations or temperature.", "known_errors": "Against 10 measured levels of dangling bonds at Si and SiC under SiO₂, HSE06 was 0.58 eV off on average (28% of the gap). That failed our check, as it did no better between like cases than predicting no change. On Si its +1/0 levels were on average 0.31 eV too low (28%), and its 0/−1 levels 0.13 eV too high (12%). On SiC those of a C adatom over a second-layer C, which may not be the measured centre, were 2.01 eV too high (62%). Against 46 measured levels of main-group defects in bulk crystals, placed in the middle of such stacks' channels, HSE06 gave a value for 43, and was 0.13 eV off on average (7% of the gap). That missed our marks, but beat predicting no change between like cases. Against 24 measured levels of transition metals placed likewise, HSE06 was 0.18 eV off on average (13% of the gap). That passed our check. Against 9 measured levels in insulators, which are less surely assigned, HSE06 gave a value for 7, and was 0.54 eV off on average (8% of the insulator's calculated gap), mostly too low. That missed our marks, but beat predicting no change between like cases. Against 36 measured valence offsets at insulators, HSE06 was 0.73 eV off on average (36% of their size), mostly too low. That missed our marks, but beat predicting no change between like cases. HSE06's isotropic hyperfine couplings were a median of 22% from 9 measured ones. That missed our marks, but beat predicting no change between like cases. This stack's HSE06 barrier for holes from Si into amorphous SiO₂, as a mean over its interfaces, is 0.73 eV (16%) under the median of 4 laboratories' measurements. This stack's HSE06 barrier for electrons from the valence edge of Si into amorphous SiO₂, as a mean over its interfaces, is 0.51 eV (12%) under the median of 2 laboratories' measurements. A 4×4 k-mesh moved r²SCAN's formation energies of seven defects by up to 0.03 eV (about 1%) in a stack on Si that is 12 Å wide, and a Si vacancy's by 0.18 eV (about 5%) in one of 11 Å. The search for forms had one round unless the method says two, and it can miss a lower one, above all in a glass. After one round, a harder search put some charge over 0.1 eV lower in r²SCAN in 18 of 70 random defects, by 0.55 eV on average (19% of those formation energies) and up to 1.3. After two, a third round did so in 8 of 50 others, by 0.47 eV on average (23% of those formation energies) and up to 1.0. A state with fewer than two unpaired electrons had our DFT code's light search for lower electronic states, and its standard one lowered none of 180 such states. In 139 defects, VASP's r²SCAN levels on the same structures differed by 0.02 eV on average (0.8% of the first layer's HSE06 gap).", "notes": ["None of the other charges that were tried gave HSE06 a deep level in that range. This cell can't show a shallow level."], "conventions": "Edges, levels and orbitals count from each functional's own valence edge of Si, where that layer comes nearest to the defect. A formation energy has the Fermi level there, and exchanges atoms with O₂ molecules. Atoms keep their numbers in the clean stack. The near atoms' places count from the defect's centre, with z across the layers. Each is at its periodic image nearest that, so a bond may cross the cell's edge. An IAO charge is an atom's charge in our DFT code's intrinsic atomic orbitals.", "band_edges_eV": {"HSE06": {"Si": {"valence": 0.0, "conduction": 1.13}, "amorphous SiO₂": {"valence": -3.76, "conduction": 3.71}}, "HISS": {"Si": {"valence": 0.0, "conduction": 1.41}, "amorphous SiO₂": {"valence": -4.24, "conduction": 4.3}}, "TASK": {"Si": {"valence": 0.0, "conduction": 1.0}, "amorphous SiO₂": {"valence": -3.48, "conduction": 5.02}}, "r²SCAN": {"Si": {"valence": 0.0, "conduction": 0.76}, "amorphous SiO₂": {"valence": -3.16, "conduction": 3.2}}, "G₀W₀ from HSE06, in the bulk crystal, on HSE06's scale, with no like correction to the defect's levels": {"known_error": "G₀W₀'s edges aren't shown to be better than the hybrids'. It has no vertex terms or vibrations, its gap of Si is 1.41 eV, or 26% over the 1.12 measured at room temperature, and a start from r²SCAN made seven crystals' gaps 6 to 15% narrower.", "Si": {"valence": -0.55, "conduction": 0.86}}}, "lowest held charges as the Fermi level rises through the gap of Si": {"HSE06": ["0"], "HISS": ["0"], "TASK": ["0"], "r²SCAN": ["0"]}, "charge_states": [{"charge": "0", "formation_energy_eV": {"HSE06": -4.54, "HISS": -4.9, "r²SCAN": -4.71}, "in_HSE06": {"net_spin_moment_mu_B": 0, "atoms": [{"atom": "O258", "bonds_angstrom": {"Si5": 1.62, "Si120": 1.623}, "bond_angles_degrees": [147.2], "iao_charge": -0.91}, {"atom": "Si5", "bonds_angstrom": {"O226": 1.609, "O238": 1.613, "O258": 1.62, "Si111": 2.371}, "bond_angles_degrees": [100.8, 104.4, 106.1, 112.0, 114.3, 118.6], "iao_charge": 1.46, "iao_charge_in_the_clean_stack": 1.03}, {"atom": "Si120", "bonds_angstrom": {"O258": 1.623, "O256": 1.659, "Si109": 2.352, "Si107": 2.357}, "bond_angles_degrees": [102.4, 107.0, 108.7, 110.4, 112.6, 115.0], "iao_charge": 1.06, "iao_charge_in_the_clean_stack": 0.48}], "new_bonds_angstrom": {"Si5–O258": 1.62, "Si120–O258": 1.62}, "broken_bonds_angstrom": {"Si5–Si120": 3.11}, "largest_move_of_a_host_atom_angstrom": {"within 5 Å": 0.5, "beyond": 0.15}, "included_correction_for_periodic_images_eV": 0.0, "near_atoms_angstrom": {"O258": [0.0, 0.0, 0.0], "Si5": [1.55, 0.03, 0.48], "Si120": [-1.04, -0.17, -1.23], "O226": [1.39, 0.69, 1.94], "O256": [-2.52, -0.62, -0.62], "O238": [2.12, -1.45, 0.77], "O215": [-1.28, 0.66, 2.6], "Si153": [0.16, 1.39, 2.71], "Si109": [-0.04, -1.87, -2.51], "Si107": [-1.2, 1.92, -2.3], "Si111": [3.14, 1.1, -0.91], "O211": [-0.05, 2.85, 2.09], "Si128": [2.59, -2.83, 0.0], "Si119": [0.71, -3.63, -1.14], "Si133": [-2.85, 1.15, 2.46], "Si117": [-1.77, 3.72, -0.79], "Si115": [-4.02, -1.1, -1.22]}}, "change of HSE06's formation energy in a cell of twice the area, eV": 0.0, "higher_forms_without_the_electronic_search": {"HSE06": [{"eV_higher": 0.08, "net_spin_moment_mu_B": 0, "new_bonds_angstrom": {"Si5–Si128": 2.4, "Si5–O258": 1.62, "Si111–O238": 1.64, "Si120–O258": 1.62}, "broken_bonds_angstrom": {"Si5–Si111": 3.12, "Si5–Si120": 3.02, "Si128–O238": 3.3}}], "r²SCAN": [{"eV_higher": 0.11, "net_spin_moment_mu_B": 0, "new_bonds_angstrom": {"Si5–Si128": 2.4, "Si5–O258": 1.63, "Si111–O238": 1.64, "Si120–O258": 1.63}, "broken_bonds_angstrom": {"Si5–Si111": 3.12, "Si5–Si120": 3.02, "Si128–O238": 3.31}}, {"eV_higher": 0.25, "net_spin_moment_mu_B": 0, "new_bonds_angstrom": {"Si5–O258": 1.62, "Si111–O238": 1.66, "Si128–O258": 1.65}, "broken_bonds_angstrom": {"Si5–Si111": 3.12, "Si128–O238": 3.84}}, {"eV_higher": 0.63, "net_spin_moment_mu_B": 0, "new_bonds_angstrom": {"Si5–O258": 1.63, "Si128–O258": 1.63, "Si131–O238": 1.61}, "broken_bonds_angstrom": {"Si5–O238": 4.19, "Si128–Si131": 3.01}}]}}], "to_add_to_HSE06's_formation_energies_eV": {"with O from amorphous SiO₂ that is in equilibrium with the element Si": 4.29}, "charges_tried_and_not_held": {"HSE06": {"+1": "a hole lay in the stack's own filled states, wholly or in part"}, "r²SCAN": {"+1": "a hole lay in the stack's own filled states, wholly or in part"}}, "agreement_of_the_functionals": {"formation_energies_of_one_sign": "1 of 1"}, "run_times": ["r²SCAN relaxation in our DFT code, 10 runs (257 to 258 atoms): 65 to 374 s each on 16 vCPUs (AMD EPYC, Intel Xeon).", "search of the defect's forms with the learned potential PET-MAD, 2 runs (258 atoms): 522 to 798 s each on 16 vCPUs (AMD EPYC).", "r²SCAN single point with a search for lower states in our DFT code, 2 runs (257 to 258 atoms): 113 to 233 s each on 16 vCPUs (AMD EPYC, AMD EPYC 9755).", "r²SCAN rough single points on the proposed forms in our DFT code, 4 runs (258 atoms): 31 to 118 s each on 16 vCPUs (AMD EPYC, AMD EPYC 9755).", "relaxations with a learned potential, and not DFT, 2 runs (258 atoms): 6 to 12 s each on one shared H100.", "HSE06 relaxation in our DFT code (257 atoms): 22 s on one H200.", "HSE06 single point with a search for lower states in our DFT code (257 atoms): 37 s on one H200.", "HSE06 relaxation in our DFT code, 4 runs (258 to 515 atoms): 15 to 37 s each on one H100.", "HSE06 single point with a search for lower states in our DFT code (258 atoms): 34 s on one H100.", "HISS single point with a search for lower states in our DFT code (258 atoms): 48 s on one H100.", "HISS single point with a search for lower states in our DFT code (257 atoms): 46 s on one H200.", "TASK single point with a search for lower states in our DFT code (258 atoms): 11 s on one H100.", "TASK single point with a search for lower states in our DFT code (257 atoms): 122 s on 16 vCPUs (AMD EPYC).", "HSE06 relaxation in our DFT code (514 atoms): 777 s on 60 vCPUs (Intel Xeon)."]}